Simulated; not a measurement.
{"formula": "H", "space_group": "Pa-3", "property": "band gap", "method": {"name": "HSE06, without phonons or spin–orbit coupling, but for the values that name the coupling", "program": "dft", "known_error": "In our tests on crystals of molecules or rare-gas atoms, HSE06's gap was 2 to 4.6 eV narrower than our G₀W₀'s and 3.8 narrower than one measured band gap, though 0.3 above one edge of absorption."}, "structure": {"cell": {"a": 4.563}, "sites": [["H", "8c", 0.047, 0.047, 0.047]], "relaxed_in": "r²SCAN+rVV10", "starting_structure": "a calculated one from the Materials Cloud three-dimensional crystals database, as copied in the data set Massive Atomic Diversity"}, "values": {"band_gap_eV": 10.97, "gap_type": "indirect", "valence_top_at": "X", "conduction_bottom_at": "R", "least_direct_gap_eV": 11.49, "least_direct_gap_at": "R", "band_gap_with_spin_orbit_eV": 10.97}, "measured": ["Measured on H2 (solid, P63/mmc): band gap 15.0 eV (solid molecular hydrogen).", "Measured on H2 (P63/mmc): band gap 14.5 eV (vacuum-ultraviolet absorption).", "Measured on H2 (solid, P63/mmc): optical gap 11.1 eV (solid hydrogen, absorption edge, approximate)."], "ground_state": {"method": "r²SCAN+rVV10", "program": "dft", "energy_above_hull_meV_per_atom": 0, "band_gap_eV": 10.07, "magnetic_order": "none"}, "notes_on_the_results": {"notes": ["Spin–orbit coupling doesn't change the gap in r²SCAN on this structure, and so is taken not to change HSE06's."]}, "run_times": {"this_property": ["HSE06 single point with band energies (8 atoms, 54 k-points, bands at 1 k-point): 4 s on 16 vCPUs (AMD EPYC).", "r²SCAN single point, 2 runs (8 atoms): 4 s (432 k-points) and 5 s (5×5×5 k-mesh) on 4 vCPUs (AMD EPYC).", "r²SCAN single point with band energies, 3 runs (8 atoms, 5×5×5 k-mesh): from 4 s (bands at 11 k-points) to 5 s (bands at 35 k-points) on 4 vCPUs (AMD EPYC), summing to 14 s.", "r²SCAN+SOC single point with band energies (8 atoms, 5×5×5 k-mesh, with a search for the band edges over many further k-points): 5 s on 16 vCPUs (AMD EPYC).", "Together these used 3.9 vCPU-minutes.", "Of these, the runs added for a study of the band edges with spin–orbit coupling (methods run: r²SCAN, r²SCAN+SOC) used 2.9 vCPU-minutes.", "A calculation may also rest on runs that weren't added for it."]}}